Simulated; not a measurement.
{"formula": "NaAs4O6At", "space_group": "P6/mmm", "property": "refractive index and optical absorption", "method": {"name": "r²SCAN+rVV10 by independent particles, moved to HSE06's gap, without excitons, local fields, phonons or spin–orbit coupling", "program": "dft", "known_error": "In our tests on 54 crystals with direct gaps over 1.2 eV, it missed the refractive index measured below the gap by 3% on average, while Abbe numbers were about a quarter too high, and absorption near the edge was often only half the measured."}, "notes": ["Local fields would lower the index and the absorption most for light polarised perpendicular to its layers. In our tests on four layered semiconductors, that index less the one within the layers was 0.2 to 0.6 too high, so a large birefringence may be half the real one, and a small one many times too small or of the wrong sign. If p, d or f levels of At form a band edge, spin–orbit coupling mixes them, which can shrink the spread between polarisations.", "The onsets share the error of HSE06's gap. We have no test against measurement on compounds of Po or At, and in our tests on 56 of Tl, Pb or Bi, HSE06 without spin–orbit coupling missed the measured gap by 0.5 eV on average, and was usually too wide.", "The remaining notes are on the crystal's structure and ground state.", "Nearly all the compounds of At from which the hull is built are copies of like elements' compounds, so a missing competing phase is likelier than usual.", "Spin–orbit coupling, left out unless a result names it, is strong in At. In our r²SCAN tests it raised four astatides' formation energies by 0.2 eV per At atom, lowered KAtF₄'s by as much, and narrowed the astatides' gaps by up to 0.9 eV.", "The gap in r²SCAN+rVV10 is typically 20 to 30% too narrow, by our tests.", "With spin–orbit coupling a gap in r²SCAN+rVV10 is usually too narrow, so it needn't be nearer the real one than the gap without."], "caution": "Some of these results are doubtful; see the notes after them.", "values": {"refractive_index_at_long_wavelengths": 2.14, "electronic_permittivity": 4.56, "refractive_index_at_589_nm": 2.24, "refractive_index_at_589_nm_by_polarisation": {"across c": 2.3, "along c": 2.1}, "birefringence_at_long_wavelengths": 0.164, "birefringence_at_589_nm": 0.202, "abbe_number": 15, "onset_of_direct_absorption_at_1_per_μm_eV": 3.77, "onset_above_band_gap_eV": 0.48, "onset_of_direct_absorption_at_10_per_μm_eV": 3.8, "direct_absorption_at_589_nm_per_μm": 0, "efficiency_of_an_ideal_solar_cell_0.5_μm_thick_by_direct_absorption_percent": 0.3}, "structure": {"cell": {"a": 5.264, "c": 9.02}, "sites": [["Na", "1a", 0, 0, 0], ["As", "4h", "1/3", "2/3", 0.2753], ["O", "6i", 0.5, 0, 0.1667], ["At", "1b", 0, 0, 0.5]], "relaxed_in": "r²SCAN+rVV10", "starting_structure": "a guess, made by putting other elements into another crystal's structure, with its cell estimated from like compounds, by learned potentials and a fit to DFT's volumes"}, "ground_state": {"method": "r²SCAN+rVV10", "program": "dft", "energy_above_hull_meV_per_atom": 0, "magnetic_order": "none"}, "notes_on_the_results": {"notes": ["Every transition is moved up by 0.53 eV, which makes the least direct gap 3.77 eV, as in HSE06. The band gap in HSE06 is 3.30 eV, and without phonons nothing is absorbed between the two.", "The transition across r²SCAN+rVV10's least direct gap, at M, is allowed: its Kane energy 2|p|²/m is 3.00 eV, as a mean over polarisations (4.5 across c and 0.00 along c).", "Some polarisation reaches 1 per μm at 3.77 eV, and at 3.91 eV all of them do, a spread of 0.13 eV. By axis, it is first reached at 3.77 eV across c and 3.91 eV along c.", "Up to 11 eV, the mean ε₂, smoothed by 0.1 eV, has peaks of 4.1 at 4.0 eV, 9.8 at 5.4 eV, 5.4 at 7.0 eV and 3.1 at 9.1 eV.", "Spin–orbit coupling, which is left out, narrows the least direct gap by 0.28 eV, and may move the onsets by as much."]}, "run_times": {"this_property": ["HSE06 single point with band energies (12 atoms, 75 k-points, bands at 6 k-points): 46 s on 16 vCPUs (Intel Xeon).", "r²SCAN+rVV10 single point with independent-particle optics, 2 runs (12 atoms, 81 k-points): 23 s (1 k-point for the optics, 22 empty bands) and 4.8 min (44 empty bands, k·p interpolation between the k-points) on 4 vCPUs (Intel Xeon).", "Together these used 33 vCPU-minutes."]}}